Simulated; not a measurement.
{"material": "Ga0.75Sc0.25N with Lu on 8.33% of the cation sites, stress-free", "series": ["Wurtzites with 4 Lu on cation sites, in a cell of 48 formula units, stress-free: the host changes", "Ga0.75Sc0.25N with 4 X on cation sites, in a cell of 48 formula units, stress-free: the element X changes", "Ga0.75Sc0.25N with n Lu on cation sites, in a cell of 48 formula units, stress-free: the number n changes"], "method": "Plane-wave PAW DFT in our DFT code, with static nuclei, in a neutral periodic cell of 48 formula units, Ga32Sc12Lu4N48. Structures were searched with the learned potential PET-MAD, which also proposed the steps, and relaxed on r²SCAN+rVV10's forces at the k-point (¼, ¼, ¼). Values in r²SCAN, PBEsol and LDA are each relaxed again in that functional, on its own lattice, and HSE06's are single points on the r²SCAN+rVV10 structures. Energies, gaps and charges are taken on four k-points that include Γ, after a search for lower electronic states, which also tries spin in the main method, and in the others if the gap is narrow. A gap is between the last filled and the first empty level there, a defect's included. The smooth cutoff is centred at 570 eV, or 510 eV in HSE06. The cell's size and c/a are free, and it keeps its hexagonal shape. The cations are in one fixed quasi-random arrangement. Coordinations are Hoppe's effective ones, with their weighted bond lengths. The dopants' and vacancies' sites aren't searched again in the reversed state, so it can differ in energy. Uniform reversal is a climbing elastic band on which the columns of atoms along c are held in step. The atoms are otherwise free. A barrier is its top over the starting state. That top wasn't tested for a second unstable direction, so a lower way may lie beside it. The polarisation is half the charge that a reversal moves along c, by Berry phases. Those phases, and the images' and the reversed state's energies, are at (¼, ¼, ¼). The steepest slope is the field along c at which the band's own path would run downhill throughout. Nothing is relaxed in a field, so it only estimates the intrinsic coercive field. Real films switch by nuclei and moving walls, at lower fields. The free path holds no atoms, and its barrier depends on the cell's size. It was searched with PET-MAD, on which its way between the saddles rests. The other methods have only the saddle that is highest in the main one.", "known_errors": ["The checks against measurements give mean differences, for r²SCAN+rVV10 unless another method is named. Our marks were set beforehand. A value's is in brackets, and changes between compositions or stresses have to be within 50% of their size, with 80% going the right way.", "The polarisation, against the remanent one of AlScN, AlBN, AlYN, AlGdN, GaScN and ZnMgO films: 7% off on 15 values (mark 10%); the changes are 37% off; 6 of 6 go the right way. This met our marks.", "The steepest slope of a uniform reversal's energy against its polarisation, in stress-free cells, against alloy films' coercive fields: 4.0 times as large on 9 values (mark 50%). This missed our marks. In clamped AlScN it's 6 times. Films switch by nuclei and moving walls.", "That slope's relative changes, against those of coercive fields: the changes are 39% off; 12 of 14 go the right way. This met our marks.", "Barriers have no measured values. Other dopants weren't checked, nor the effects of vacancies.", "VASP's r²SCAN+rVV10 differs by 1% on 6 barriers (of 228 meV per formula unit on average).", "In undoped crystals, on 24 barriers (of 409 meV per formula unit on average), the differences from the RPA are 3% for r²SCAN+rVV10, 4% for r²SCAN, 8% for PBEsol, 4% for LDA and 2% for HSE06.", "The free path is searched twice, the second time harder, and the lower sound one is kept. ", "Our DFT code warns that the Berry phases' mesh is coarse, but 2×2×4 k-points changed 7 polarisations by 0.2% at most.", "Another quasi-random arrangement of the dopants changed 12 uniform barriers by 4% on average, and 19 meV per formula unit at most."], "starting_state": {"r²SCAN+rVV10": {"a_A": 3.316, "c_A": 5.194, "c_over_a": 1.566, "mean_u": 0.388, "least_and_most_buckling_of_a_column_A": [0.42, 0.66], "volume_per_cation_site_A3": 24.74, "by_element": {"Ga": {"coordination": 4.0, "bond_A": 1.961, "bader_charge_e": 1.64}, "Lu": {"coordination": 4.0, "bond_A": 2.155, "bader_charge_e": 1.94}, "Sc": {"coordination": 4.0, "bond_A": 2.084, "bader_charge_e": 1.89}, "N": {"coordination": 3.9, "bond_A": 1.996, "bader_charge_e": -1.73}}}, "gap_eV": {"r²SCAN+rVV10": 2.76, "HSE06": 3.56}}, "uniform_reversal": {"by the layered hexagonal structure": {"motion": "Each buckled layer flattens, and buckles the other way.", "barrier_meV_per_formula_unit": {"r²SCAN+rVV10": 213.7, "r²SCAN": 224.5, "PBEsol": 194.5, "LDA": 195.9, "HSE06": 222.7}, "polarisation_uC_per_cm2": {"r²SCAN+rVV10": 114.5, "r²SCAN": 114.6, "PBEsol": 114.7, "LDA": 116.6}, "steepest_slope_as_a_field_there_and_back_MV_per_cm": {"r²SCAN+rVV10": [20.8, 20.0], "r²SCAN": [21.5, 20.9], "PBEsol": [18.8, 18.3], "LDA": [19.3, 18.7]}, "reversed_state's_energy_meV_per_formula_unit": {"r²SCAN+rVV10": 7.9, "r²SCAN": 7.3, "PBEsol": 6.5, "LDA": 7.5}, "r²SCAN+rVV10": {"anions'_mean_travel_against_the_cations_A": 1.172, "effective_charge_of_an_anion_over_that_travel_e": -3.02, "images": {"charge_switched_uC_per_cm2": [0.0, 6.8, 16.3, 29.5, 49.4, 78.7, 115.3, 152.3, 181.1, 200.4, 213.4, 222.6, 229.0], "energy_meV_per_formula_unit": [0.0, 8.9, 35.6, 78.0, 132.6, 188.1, 213.4, 187.8, 133.5, 81.6, 41.5, 16.4, 7.9], "largest_force_left_eV_per_A": 0.03}}, "top": {"r²SCAN+rVV10": {"a_A": 3.464, "c_A": 4.583, "c_over_a": 1.323, "mean_u": 0.5013, "least_and_most_buckling_of_a_column_A": [-0.01, 0.0], "volume_per_cation_site_A3": 23.82, "by_element": {"Ga": {"coordination": 3.9, "bond_A": 1.996, "bader_charge_e": 1.67}, "Lu": {"coordination": 4.7, "bond_A": 2.193, "bader_charge_e": 1.95}, "Sc": {"coordination": 4.6, "bond_A": 2.127, "bader_charge_e": 1.9}, "N": {"coordination": 4.1, "bond_A": 2.04, "bader_charge_e": -1.75}}}, "gap_eV": {"r²SCAN+rVV10": 1.85, "HSE06": 2.62}}}}, "lowest_free_path_found": {"search": "PET-MAD relaxed 10 paths, towards 1 reversed state. The one that was kept, by its r²SCAN+rVV10 top, began as the route by the layered hexagonal structure, taken by single columns. It has 16 high summits in PET-MAD, of which r²SCAN+rVV10 refined 2.", "barrier_meV_per_formula_unit": {"r²SCAN+rVV10": 82.0, "r²SCAN": 78.0, "PBEsol": 76.6, "LDA": 80.9, "HSE06": 75.5}, "r²SCAN+rVV10": {"barrier_eV_per_cell": 3.94, "barrier_over_the_lowest_uniform_one": 0.38, "columns_at_the_top": {"under a fifth of the way": 16, "on their way": 1, "over four fifths of the way": 7}}, "top": {"r²SCAN+rVV10": {"a_A": 3.336, "c_A": 5.212, "c_over_a": 1.562, "mean_u": 0.4611, "least_and_most_buckling_of_a_column_A": [-0.67, 0.67], "volume_per_cation_site_A3": 25.12, "by_element": {"Ga": {"coordination": 3.9, "bond_A": 1.954, "bader_charge_e": 1.64}, "Lu": {"coordination": 4.0, "bond_A": 2.162, "bader_charge_e": 1.95}, "Sc": {"coordination": 4.0, "bond_A": 2.089, "bader_charge_e": 1.9}, "N": {"coordination": 3.8, "bond_A": 1.992, "bader_charge_e": -1.73}}}, "gap_eV": {"r²SCAN+rVV10": 2.41, "HSE06": 3.2}}}, "changes": {"from": "GaN with Sc on 25% of the cation sites, stress-free", "the barrier to uniform reversal by the layered hexagonal structure, in meV per formula unit": {"r²SCAN+rVV10": -54.5, "r²SCAN": -54.3, "PBEsol": -53.8, "LDA": -56.2, "HSE06": -53.4, "methods_agree_on_the_sign": "yes"}, "the barrier on the lowest free path found, in meV per formula unit": {"r²SCAN+rVV10": -13.4, "r²SCAN": -12.7, "PBEsol": -12.1, "LDA": -13.5, "HSE06": -12.6, "methods_agree_on_the_sign": "yes"}, "the polarisation that reverses by the layered hexagonal structure, in μC/cm²": {"r²SCAN+rVV10": -6.9, "r²SCAN": -6.5, "PBEsol": -6.8, "LDA": -7.1, "methods_agree_on_the_sign": "yes"}}, "r²SCAN+rVV10_structure_at_the_top_by_the_layered_hexagonal_structure": {"cell_A": [[10.393, 0.0, 0.0], [0.0, 12.001, 0.0], [0.0, 0.0, 9.166]], "fractional_positions": {"Ga": "0.9984 0.0021 0.9734; 0.1613 0.2468 0.9704; 0.0029 0.1613 0.2269; 0.1705 0.4073 0.2228; 0.9972 0.9974 0.4699; 0.1618 0.2462 0.4737; 0.9954 0.1545 0.7173; 0.9992 0.4976 0.9790; 0.1639 0.9219 0.2207; 0.9991 0.4982 0.4673; 0.1642 0.7534 0.4729; 0.9935 0.6743 0.7195; 0.1613 0.9178 0.7204; 0.3327 0.1697 0.2216; 0.4981 0.4110 0.2234; 0.5063 0.2465 0.4747; 0.3311 0.5007 0.9693; 0.5018 0.7538 0.9703; 0.5005 0.9237 0.2196; 0.5026 0.7562 0.4733; 0.5033 0.9185 0.7237; 0.8421 0.2436 0.9738; 0.6683 0.1628 0.2204; 0.6688 0.9995 0.4714; 0.8332 0.2395 0.4708; 0.6710 0.1587 0.7249; 0.8336 0.7557 0.9746; 0.8341 0.9245 0.2260; 0.6683 0.5011 0.4669; 0.8321 0.7561 0.4718; 0.6713 0.6767 0.7181; 0.8341 0.9178 0.7190", "Lu": "0.1606 0.4159 0.7246; 0.9987 0.6682 0.2280; 0.8338 0.4125 0.7170; 0.6662 0.5073 0.9769", "Sc": "0.1597 0.7531 0.9648; 0.3276 0.9997 0.9729; 0.5025 0.2498 0.9736; 0.3333 0.9978 0.4682; 0.3313 0.1655 0.7193; 0.5049 0.4172 0.7149; 0.3360 0.6708 0.2198; 0.3331 0.4968 0.4646; 0.3375 0.6732 0.7170; 0.6728 0.9964 0.9731; 0.8359 0.4042 0.2269; 0.6629 0.6775 0.2313", "N": "0.0003 0.9999 0.2253; 0.1676 0.2448 0.2222; 0.0016 0.1610 0.4660; 0.1577 0.4093 0.4703; 0.9980 0.9954 0.7188; 0.1502 0.2362 0.7227; 0.0009 0.1636 0.9790; 0.1660 0.4168 0.9772; 0.0106 0.4871 0.2263; 0.1715 0.7629 0.2148; 0.0000 0.6672 0.4757; 0.1569 0.9136 0.4704; 0.9960 0.5178 0.7208; 0.1570 0.7560 0.7252; 0.9867 0.6616 0.9728; 0.1549 0.9231 0.9717; 0.3322 0.0053 0.2234; 0.5009 0.2465 0.2226; 0.3344 0.1745 0.4758; 0.5110 0.4102 0.4730; 0.3320 0.9912 0.7204; 0.5136 0.2424 0.7267; 0.3249 0.1719 0.9669; 0.4868 0.4191 0.9669; 0.3340 0.4906 0.2275; 0.4970 0.7658 0.2266; 0.3325 0.6762 0.4703; 0.5096 0.9174 0.4713; 0.3371 0.5038 0.7093; 0.5119 0.7587 0.7177; 0.3399 0.6648 0.9695; 0.4978 0.9121 0.9730; 0.6664 0.0009 0.2213; 0.8354 0.2341 0.2327; 0.6658 0.1617 0.4682; 0.8322 0.4136 0.4687; 0.6680 0.9972 0.7243; 0.8346 0.2294 0.7129; 0.6812 0.1690 0.9778; 0.8443 0.4056 0.9768; 0.6591 0.4973 0.2230; 0.8284 0.7673 0.2331; 0.6666 0.6675 0.4721; 0.8320 0.9207 0.4740; 0.6660 0.5167 0.7227; 0.8331 0.7567 0.7138; 0.6685 0.6861 0.9771; 0.8452 0.9142 0.9721"}}, "run_times": ["one route's r²SCAN+rVV10 relaxations and elastic bands in our DFT code, with starts and steps from PET-MAD (96 atoms): 1,513 s on 8 vCPUs (Intel Xeon).", "a search for paths with PET-MAD, and its r²SCAN+rVV10 saddles in our DFT code, 2 runs (96 atoms): 2,248 to 12,111 s each on 16 vCPUs (Intel Xeon).", "r²SCAN+rVV10 single points in our DFT code, with a search for lower electronic states and Bader charges (96 atoms): 1,063 s on 8 vCPUs (Intel Xeon).", "the phases, bands and saddle relaxed again in r²SCAN, in our DFT code, with steps from PET-MAD (96 atoms): 1,662 s on 8 vCPUs (Intel Xeon).", "r²SCAN single points in our DFT code, with a search for lower electronic states (96 atoms): 565 s on 8 vCPUs (Intel Xeon).", "the phases, bands and saddle relaxed again in PBEsol, in our DFT code, with steps from PET-MAD (96 atoms): 416 s on 8 vCPUs (Intel Xeon).", "PBEsol single points in our DFT code, with a search for lower electronic states (96 atoms): 156 s on 8 vCPUs (Intel Xeon).", "the phases, bands and saddle relaxed again in LDA, in our DFT code, with steps from PET-MAD (96 atoms): 1,605 s on 8 vCPUs (Intel Xeon).", "LDA single points in our DFT code, with a search for lower electronic states (96 atoms): 121 s on 8 vCPUs (Intel Xeon).", "HSE06 single points in our DFT code, with a search for lower electronic states (96 atoms): 3,166 s on 16 vCPUs (Intel Xeon).", "r²SCAN+rVV10 single points in our DFT code, with a search for lower electronic states and Berry phases (96 atoms): 1,030 s on 8 vCPUs (Intel Xeon).", "r²SCAN single points in our DFT code, with a search for lower electronic states and Berry phases (96 atoms): 1,091 s on 8 vCPUs (Intel Xeon).", "PBEsol single points in our DFT code, with a search for lower electronic states and Berry phases (96 atoms): 144 s on 8 vCPUs (AMD EPYC).", "LDA single points in our DFT code, with a search for lower electronic states and Berry phases (96 atoms): 148 s on 8 vCPUs (Intel Xeon)."]}